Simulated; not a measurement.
{"formula": "Hf2ZrFeCu2Al3", "space_group": "Amm2", "property": "relaxed structure and formation energy", "method": {"name": "r²SCAN", "program": "dft", "known_error": "On magnetic metals in our tests, it missed measured formation enthalpies by 0.08 eV per atom and volumes by 2% on average. Its competing phases and elements may have used any of our builds. Put on one zero, their energies agreed within 0.13 meV per atom in nine of ten, but about one magnetic run in fifty ended in another state."}, "notes": ["A learned potential took the relaxation's first steps, and DFT finished it. No distortion of lower symmetry was looked for, except any that an order of spins or orbitals brings, so the crystal may be unstable against one.", "The values with spin–orbit coupling rest on a further run, with no atom moved and the spins started along c. All the others leave it out.", "The hull is built from a list of measured and predicted phases of these elements, in the same method. Most of those were relaxed by a learned potential and then loosely by DFT, which in a few left the potential's cell as it was.", "In our tests the cohesive energies of 22 transition metals missed by 0.4 eV per atom on average, and a compound carries its elements' errors in proportion.", "The states at the Fermi level are averaged over about 0.1 eV.", "A label such as Al1 counts that element's sites, in the structure's order.", "Our list of phases has no other structure of this formula, so none was compared.", "r²SCAN puts the magnetic metals Cr, Fe and Co too low in energy beside many of their compounds, so one that has been made can seem unstable, most of all where that element is among its competing phases. In our tests, the formation energies of CoSb, Co₂P, Zr₂Co, HfCo₂, FeGe, FeSi and Cr₃Si lay about 0.1 to 0.2 eV per atom above measured ones, but those of Pt's alloys with Cr or Fe (CrPt₃, FePt, FePt₃ and Fe₃Pt) lay about as far below.", "r²SCAN can give a metal moments that are too large, or that the real one lacks, and can choose the wrong order."], "caution": "Some of these results are doubtful; see the notes after them.", "structure": {"cell": {"a": 4.071, "b": 11.175, "c": 6.39}, "sites": [["Hf", "4d", 0, 0.206, 0], ["Zr", "2a", 0, 0, 0.3818], ["Fe", "2a", 0, 0, 0.8002], ["Cu", "4e", 0.5, 0.1687, 0.294], ["Al", "2b", 0.5, 0, 0.038], ["Al", "4e", 0.5, 0.1207, 0.6737]], "relaxed_in": "r²SCAN", "before_relaxation": {"source": "a calculated one from the Open Quantum Materials Database", "space_group": "Amm2", "cell": {"a": 4.083, "b": 11.184, "c": 6.375}, "sites": [["Hf", "4d", 0, 0.2034, 0], ["Zr", "2a", 0, 0, 0.3884], ["Fe", "2a", 0, 0, 0.8034], ["Cu", "4e", 0.5, 0.1691, 0.2962], ["Al", "2b", 0.5, 0, 0.0391], ["Al", "4e", 0.5, 0.1196, 0.6769]]}}, "values": {"formation_energy_eV_per_atom": -0.393, "energy_above_hull_meV_per_atom": 60, "cohesive_energy_eV_per_atom": 5.02, "band_gap_eV": 0.0, "states_at_fermi_level_per_eV_per_atom": 0.69, "unenhanced_sommerfeld_coefficient_mJ_per_K2_per_mol_of_atoms": 1.64, "density_g_per_cm3": 8.14, "volume_Å3_per_atom": 16.15, "magnetic_order": "antiferromagnetic", "kind_of_order_is_decided_in_this_method": true, "net_moment_μB_per_formula_unit": 0.0, "formation_energy_with_spin_orbit_eV_per_atom": -0.394, "band_gap_with_spin_orbit_eV": 0.0, "states_at_fermi_level_with_spin_orbit_per_eV_per_atom": 0.69, "dimensions_of_bonding": 3, "is_polar": true, "nearest_neighbours_Å": {"Cu–Al": 2.48, "Fe–Al": 2.54, "Hf–Fe": 2.63, "Zr–Fe": 2.67}, "neighbours": {"Hf": "1 Fe at 2.63 Å, 4 Cu at 2.80 Å, 6 Al (2 at 3.02, 2 at 3.07 and 2 at 3.08 Å), 2 Hf at 3.34 Å and 2 Zr at 3.35 and 3.37 Å", "Zr": "1 Fe at 2.67 Å, 4 Cu at 2.83 Å, 6 Al (2 at 2.99 and 4 at 3.07 Å) and 4 Hf (2 at 3.35 and 2 at 3.37 Å)", "Fe": "6 Al (2 at 2.54 and 4 at 2.57 Å), 2 Hf at 2.63 Å and 1 Zr at 2.67 Å", "Cu": "3 Al (2 at 2.48 and 1 at 2.50 Å), 4 Hf at 2.80 Å and 2 Zr at 2.83 Å", "Al1": "2 Cu at 2.50 Å, 2 Fe at 2.54 Å, 2 Al at 2.69 Å, 2 Zr at 2.99 Å and 4 Hf at 3.08 Å", "Al2": "2 Cu at 2.48 Å, 2 Fe at 2.57 Å, 2 Al at 2.69 and 2.70 Å, 4 Hf (2 at 3.02 and 2 at 3.07 Å) and 2 Zr at 3.07 Å"}, "shortest_distances_of_other_pairs_Å": {"Cu–Cu": 3.67}, "lowest_mixture_of_other_formulas": [{"formula": "HfCuAl", "space_group": "P-62m", "share_of_atoms": 0.5, "formation_energy_eV_per_atom": -0.441, "structure_is_from": "Alexandria"}, {"formula": "Zr2CuAl3", "space_group": "R-3m", "share_of_atoms": 0.333, "formation_energy_eV_per_atom": -0.569, "structure_is_by_analogy": true}, {"formula": "HfFe2", "space_group": "Fd-3m", "share_of_atoms": 0.167, "formation_energy_eV_per_atom": -0.256, "structure_is_from": "the Materials Project"}], "energy_above_that_mixture_meV_per_atom": 60}, "notes_on_the_results": {"notes": ["The formation energy is relative to hcp Hf, ω-Zr (lower in r²SCAN than its usual form), ferromagnetic bcc Fe, fcc Cu and fcc Al.", "A non-collinear magnetic order, of which none was calculated, is likely to be lower."]}, "run_times": {"relaxation_and_ground_state": ["The learned potential PET-OMat, first guess at the structure, which DFT may not use (9 atoms): 10 s on 4 vCPUs (AMD EPYC).", "r²SCAN single point, 7 runs (9 atoms): from 20 s (288 k-points, light settings) to 40 s (324 k-points, spin-polarised, light settings) on 4 vCPUs (AMD EPYC), summing to 3.8 min.", "r²SCAN single point, 14 runs (spin-polarised): from 18 s (9 atoms, 432 k-points, light settings) to 90 s (18 atoms, 336 k-points) on 16 vCPUs (AMD EPYC), summing to 8.5 min.", "r²SCAN relaxation, 4 runs (spin-polarised): from 23 s (9 atoms, 288 k-points, 5 steps) to 71 s (18 atoms, 144 k-points, 7 steps) on 16 vCPUs (AMD EPYC), summing to 3.1 min.", "r²SCAN single point with band energies (18 atoms, 336 k-points, bands at 218 k-points, spin-polarised): 2.6 min on 16 vCPUs (AMD EPYC).", "r²SCAN single point with density of states (18 atoms, 75 k-points, 600-point k-mesh for the density of states, spin-polarised): 81 s on 16 vCPUs (AMD EPYC).", "r²SCAN+SOC single point with density of states (18 atoms, 75 k-points, 600-point k-mesh for the density of states): 2.1 min on 16 vCPUs (AMD EPYC).", "Together these used 5.0 vCPU-hours."]}}